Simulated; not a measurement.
{"formula": "YScS2", "space_group": "R-3m", "property": "band gap", "method": {"name": "HSE06, without phonons or spin–orbit coupling", "program": "dft", "known_error": "In our tests HSE06 closed several narrow gaps, of up to 0.3 eV, and an optical one of 0.75 eV. A zero can also be false where the real crystal has a lower symmetry."}, "notes": ["The calculation keeps the crystal's symmetry, so it could miss a gap that needs orbitals or charges to order, or atoms to pair."], "structure": {"cell": {"a": 3.796, "c": 18.624}, "sites": [["Y", "3a", 0, 0, 0], ["Sc", "3b", 0, 0, 0.5], ["S", "6c", 0, 0, 0.2446]], "relaxed_in": "r²SCAN", "starting_structure": "a calculated one from the Materials Project"}, "values": {"band_gap_eV": 0.0}, "ground_state": {"method": "r²SCAN", "program": "dft", "energy_above_hull_meV_per_atom": 21, "band_gap_eV": 0.0, "magnetic_order": "none"}, "run_times": {"this_property": ["HSE06 single point with band energies (4 atoms, 196 k-points, bands at 8 k-points): 61 s on 16 vCPUs (Intel Xeon)."]}}